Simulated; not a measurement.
{"formula": "Ca5PdAu2", "space_group": "Pbam", "property": "electric field gradients and quadrupole couplings", "method": {"name": "r²SCAN", "program": "our DFT code", "known_error": "These runs use's own PAW data, which differ from the ground state's."}, "notes": ["The gradients are for atoms at rest. Vzz is the tensor's principal value of largest size. A coupling is the size of eQVzz/h, for the isotope's tabulated quadrupole moment Q (Stone, IAEA, INDC(NDS)-0833, 2021). A site's number counts its element's sites in the structure's order.", "Spin–orbit coupling is left out, which can move the gradients at and beside Au. In our tests it moved some heavy elements' by next to nothing, and Bi's in Bi₂Se₃ by over half."], "caution": "Some of these results are doubtful; see the notes after them.", "structure": {"cell": {"a": 7.851, "b": 12.69, "c": 4.445}, "sites": [["Ca", "2a", 0, 0, 0], ["Ca", "4g", 0.1666, 0.2989, 0], ["Ca", "4h", 0.1736, 0.5918, 0.5], ["Pd", "2c", 0, 0.5, 0], ["Au", "4h", 0.0418, 0.8285, 0.5]], "relaxed_in": "r²SCAN", "starting_structure": "a calculated one from the Alexandria database"}, "values": {"sites": {"Ca1": {"Vzz_1e21_V_per_m2": 2.81, "asymmetry": 0.07, "isotope": "43Ca", "quadrupole_coupling_size_MHz": 2.77, "highest_NQR_line_MHz": 0.594}, "Ca2": {"Vzz_1e21_V_per_m2": -0.5, "asymmetry": 0.54, "isotope": "43Ca", "quadrupole_coupling_size_MHz": 0.493, "highest_NQR_line_MHz": 0.102}, "Ca3": {"Vzz_1e21_V_per_m2": 1.19, "asymmetry": 0.38, "isotope": "43Ca", "quadrupole_coupling_size_MHz": 1.18, "highest_NQR_line_MHz": 0.249}, "Pd": {"Vzz_1e21_V_per_m2": -7.09, "asymmetry": 0.51, "isotope": "105Pd", "quadrupole_coupling_size_MHz": 113, "highest_NQR_line_MHz": 32.5}, "Au": {"Vzz_1e21_V_per_m2": 6.04, "asymmetry": 0.32, "Vzz_axis": "towards a neighbouring Ca", "isotope": "197Au", "quadrupole_coupling_size_MHz": 79.9, "highest_NQR_line_MHz": 40.6}}}, "ground_state": {"method": "r²SCAN", "program": "our DFT code", "energy_above_hull_meV_per_atom": 26, "magnetic_order": "none"}, "notes_on_the_results": {"notes": ["At Au, a coarser mesh of k-points changes the gradient by 7%.", "By Löwdin's projections in our DFT code, Au's d orbitals hold 9.71 electrons, and dxy + dx²−y² − (dxz + dyz)/2 − dz² is +0.01, with z along the axis of Vzz. These counts move charge from anions to cations, so they compare only between sites with like neighbours, and to about 0.03 electron. A positive imbalance makes Vzz more positive, but uneven p orbitals, which aren't counted, often outweigh it.", "The gradient at Pd is what is left of large parts that cancel. In our repeats of gradients over 0.3 × 10²¹ V/m² that passed our other checks, our DFT code's and VASP's sizes differed by over a quarter at 3 of 36 sites of Pd.", "The gradient at Au is less sure than the known error says. Those of linear gold(I) were 11 to 38% too small, and those of square-planar gold(III) up to 1.9 mm/s off, most of all where the measured one is near zero.", "At Ca1, Ca2, Ca3 and Pd, a coarser mesh of k-points may change the gradient by up to a quarter, or by 0.04 × 10²¹ V/m² where it is small."]}, "run_times": {"this_property": ["Our DFT code, r²SCAN single point with electric field gradients (16 atoms, 440 k-points): 3.3 min on 4 vCPUs (Intel Xeon).", "Our DFT code, r²SCAN single point with electric field gradients on a coarser k-mesh as a check (16 atoms, 210 k-points): 93 s on 4 vCPUs (Intel Xeon).", "Our DFT code, r²SCAN single point (16 atoms, 210 k-points): 22 s on 16 vCPUs (AMD EPYC).", "Together these used 25 vCPU-minutes."]}}